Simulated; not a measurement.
{"formula": "Ba2NdRuO6", "space_group": "C2/m", "property": "dielectric response", "method": {"name": "r²SCAN finite displacements for the vibrations and the Born charges, by forces and Berry phases, and HSE06 perturbation theory for the electronic permittivity, at 0 K, in its magnetic order and averaged over that order's domains", "program": "our DFT code", "known_error": "In our tests of this method on magnetic insulators in which HSE06 gave a value, most of them with a U, the electronic permittivity was typically 5% from the measured one (12 crystals, whose mean errors reached 10%), and the static one typically 7% (15, many measured at room temperature, whose mean errors reached 21%), but no tested crystal had 4f in the core or had a moment on a 4d or 5d metal."}, "notes": ["The indices and the reflectance, at normal incidence, hold well below the gap and above the vibrations, and the polarisability is by Clausius and Mossotti's relation. A single permittivity is a mean over directions, and the single index and the reflectance follow from the mean electronic permittivity. The principal indices are listed lowest first, and the birefringence is their spread.", "Tensors have x along a and y in the plane of a and b, and a Born tensor is that of the atom at its site's listed position, with a row for each direction of the field. An element's sites are numbered in the structure's order.", "The listed frequencies are harmonic, at Γ and transverse, with each degenerate set given once. Stability away from Γ wasn't calculated.", "The remaining notes are on the crystal's structure and ground state.", "Nd is calculated as trivalent, with its 4f electrons held in the core, so their moment and levels are left out. Its PAW file is pslibrary's, regenerated with an added f projector that was set by agreement with VASP.", "r²SCAN can choose the wrong magnetic order, or give one to a crystal that really has none."], "caution": "Some of these results are doubtful; see the notes after them.", "values": {"static_permittivity": 27.5, "electronic_permittivity": 5.04, "ionic_permittivity": 22.4, "refractive_index": 2.24, "principal_refractive_indices": [2.239, 2.245, 2.25], "birefringence": 0.011, "reflectance_below_the_gap": 0.147, "electronic_polarisability_Å3_per_formula_unit": 21.1, "static_permittivity_tensor": [[27.5, 0, 1.2], [0, 28.8, 0], [1.2, 0, 26.1]], "electronic_permittivity_tensor": [[5.03, 0, -0.02], [0, 5.04, 0], [-0.02, 0, 5.05]], "born_charges_e": [{"site": "Ba", "mean": 2.7, "tensor": [[2.69, 0, 0], [0, 2.7, 0], [-0.09, 0, 2.72]]}, {"site": "Nd", "mean": 5.57, "tensor": [[5.56, 0, -0.41], [0, 5.5, 0], [0.36, 0, 5.65]]}, {"site": "Ru", "mean": 6.19, "tensor": [[6.22, 0, 0.06], [0, 6.17, 0], [-0.01, 0, 6.17]]}, {"site": "O1", "mean": -2.87, "tensor": [[-3.73, 0, -1.51], [0, -1.74, 0], [-1.61, 0, -3.14]]}, {"site": "O2", "mean": -2.86, "tensor": [[-2.43, 1.03, 0.84], [1.02, -3.39, -1.27], [0.76, -1.22, -2.75]]}], "infrared_active_frequencies_cm-1": [100, 103, 111, 183, 184, 189, 237, 242, 263, 342, 343, 347, 510, 512, 519], "permittivity_that_each_adds": [3.46, 3.04, 2.09, 2.85, 2.63, 2.89, 0.01, 0.04, 0.03, 0.68, 0.72, 0.79, 1.08, 1.09, 1.02], "other_optical_frequencies_cm-1": [45, 50, 96, 96, 99, 128, 350, 355, 360, 557, 560, 758], "highest_polar_longitudinal_frequency_cm-1": 710}, "structure": {"cell": {"a": 10.4, "b": 5.999, "c": 6.043, "beta": 125.31}, "sites": [["Ba", "4i", 0.2487, 0, 0.7468], ["Nd", "2a", 0, 0, 0], ["Ru", "2d", 0, 0.5, 0.5], ["O", "4i", 0.2716, 0, 0.228], ["O", "8j", 0.0227, 0.2699, 0.2951]], "relaxed_in": "r²SCAN", "starting_structure": "a calculated one from the Materials Project"}, "ground_state": {"method": "r²SCAN", "program": "our DFT code", "energy_above_hull_meV_per_atom": 0, "magnetic_order_without_4f_moments": "antiferromagnetic"}, "notes_on_the_results": {"notes": ["Perturbation theory here doesn't take r²SCAN with spin, so the electronic permittivity is HSE06's, on the same structure. The field's k-mesh was a little too coarse. So HSE06's response is corrected by half of the change that PBEsol+U shows from that mesh to a converged one, since HSE06's electronic permittivity changed by about that share in our tests. Uncorrected, the mean electronic permittivity is 5.01.", "Of the 22.4 that the ions add to the mean permittivity, 3.46 comes from the vibration at 100 cm⁻¹ (kinetic energy 54% Ba, 20% O, 14% Ru and 12% Nd), 3.04 from that at 103 cm⁻¹ (55% Ba, 19% O, 14% Ru and 13% Nd) and 2.89 from that at 189 cm⁻¹ (58% Nd and 32% O). The polar vibrations' mean frequency, weighted by what each adds and taken over inverse squares, is 144 cm⁻¹.", "The lowest optical vibration's kinetic energy is 100% O, and the highest one's 100% O.", "Where the gap without exact exchange is narrow or closed, as it is here, HSE06's electronic permittivity can be far off.", "The structure's symmetry forbids piezoelectricity.", "For comparison, the crystal was relaxed again and calculated wholly in PBEsol, with a U of 3.5 eV on Ru. Its volume there is 2.1% smaller. Its gap on the k-mesh is then 1.16 eV. That gives a mean electronic permittivity of 6.18 and a static one of 28.2, with the lowest vibration at 46 cm⁻¹. That relaxation, and any run in PBEsol with phonons or Berry phases, count in this record's times, but not in its values.", "The remaining notes are on the crystal's structure and ground state.", "Without a U, the gap in r²SCAN of a compound with moments on an open d shell can be several times too narrow.", "The ground state leaves out spin–orbit coupling, which is strong on Ru, and can change or remove the moments, and with them the order and any gap."]}, "run_times": {"this_property": ["Our DFT code, r²SCAN finite-difference Γ-point phonons with their ground state (20 atoms, 72 k-points, spin-polarised): 35 min on 16 vCPUs (AMD EPYC).", "Our DFT code, r²SCAN single point with Berry-phase polarisation, 31 runs (20 atoms, 180 k-points, spin-polarised): 34 to 61 s each on 16 vCPUs (AMD EPYC), summing to 25 min.", "Our DFT code, HSE06 single point (20 atoms, 36 k-points, spin-polarised): 9.1 min on 16 vCPUs (AMD EPYC).", "Our DFT code, HSE06 DFPT permittivity and Born charges with their ground state (20 atoms, 36 k-points, spin-polarised): 40 min on 32 vCPUs (AMD EPYC).", "Our DFT code, PBEsol+U single point (20 atoms, 36 k-points, spin-polarised): 35 s on 4 vCPUs (AMD EPYC).", "Our DFT code, PBEsol+U single point, 2 runs (20 atoms, spin-polarised): 23 s (120 k-points) and 41 s (140 k-points) on 16 vCPUs (AMD EPYC).", "Our DFT code, PBEsol+U single point with band energies, 4 runs (20 atoms, spin-polarised): from 24 s (140 k-points, bands at 30 k-points) to 51 s (140 k-points, bands at 131 k-points) on 16 vCPUs (AMD EPYC), summing to 2.4 min.", "Our DFT code, PBEsol+U DFPT permittivity and Born charges with their ground state (20 atoms, 36 k-points, spin-polarised): 2.3 min on 16 vCPUs (AMD EPYC).", "Our DFT code, PBEsol+U DFPT permittivity and Born charges with their ground state (20 atoms, 72 k-points, 288-point k-mesh for the field's response in a reduced basis, spin-polarised): 5.0 min on 32 vCPUs (AMD EPYC).", "Our DFT code, PBEsol+U relaxation (20 atoms, 36 k-points, spin-polarised, 10 steps): 72 s on 16 vCPUs (AMD EPYC).", "Our DFT code, PBEsol+U DFPT Γ-point phonons, permittivity and Born charges with their ground state (20 atoms, 72 k-points, 480-point k-mesh for the field's response in a reduced basis, spin-polarised): 15 min on 32 vCPUs (Intel Xeon).", "Together these used 52 vCPU-hours."]}}